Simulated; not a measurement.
{"formula": "NH6AsO4", "space_group": "I-42d", "property": "relaxed structure and ground state", "method": {"name": "r²SCAN", "program": "dft", "in_general": "The crystal is relaxed with density functional theory in a plane-wave PAW code, using r²SCAN, a meta-GGA functional, with spin. DFT starts from a learned potential's guess (PET-MAD or PET-OMat) where that lies near the starting structure, and from the starting structure too where the guess goes far. A few collinear magnetic orders are tried wherever a moment survives, and the relaxation keeps the starting symmetry unless such an order lowers it. All this is at 0 K, for perfectly ordered crystals, without zero-point energy, spin–orbit coupling, a Hubbard U or long-range dispersion forces.", "caveats": ["In the real crystal, the H of each of the shortest hydrogen bonds lies in one of two places at random. Here it lies midway between them."]}, "values": {"volume_Å3_per_atom": 9.34, "density_g_per_cm3": 2.36, "formation_energy_eV_per_atom": -0.931, "cohesive_energy_eV_per_atom": 3.68, "band_gap_eV": 5.08, "least_direct_gap_eV": 5.17, "magnetic_order": "none"}, "structure": {"cell": {"a": 7.583, "c": 7.797}, "sites": [["N", "4a", 0, 0, 0], ["H", "8d", 0.3452, 0.25, 0.125], ["H", "16e", 0.0194, 0.6104, 0.3245], ["As", "4b", 0, 0, 0.5], ["O", "16e", 0.0916, 0.6604, 0.8718]], "relaxed_in": "r²SCAN", "starting_structure": "a calculated one from the Materials Project", "before_relaxation": {"space_group": "I-42d", "cell": {"a": 7.633, "c": 8.01}, "sites": [["N", "4a", 0, 0, 0], ["H", "8d", 0.3428, 0.25, 0.125], ["H", "16e", 0.0155, 0.6114, 0.323], ["As", "4b", 0, 0, 0.5], ["O", "16e", 0.0913, 0.6644, 0.8693]]}}, "notes_on_the_results": {"notes": ["Relaxed NH₆AsO₄: space group I-42d, 24 atoms in the primitive cell, 9.34 Å³ per atom, 2.36 g/cm³", "Neighbours: N has 4 H at 1.03 Å. H1 has 2 O at 1.20 Å (176° apart). H2 has 1 N at 1.03 Å, and faces 1 O at 1.87 Å (N–H···O 158°). As has 4 O at 1.69 Å [AsO₄ tetrahedron]. O has 1 H at 1.20 Å and 1 As at 1.69 Å.", "Formation energy: −0.931 eV per atom, from N₂ molecules, H₂ molecules, black As (space group Cmce, not its usual form) and O₂ molecules.", "Magnetism: no moments survive from a start with parallel spins.", "Band gap (r²SCAN): 5.08 eV, indirect, from a point near k = (0.38, 0.38, 0.01) to Γ. The least direct gap is 5.17 eV, at Γ. Here k is in the reciprocal axes of the conventional cell."]}, "run_times": {"this_calculation": ["r²SCAN single point (24 atoms, 45 k-points, spin-polarised): 18 s on 4 vCPUs (AMD EPYC).", "r²SCAN relaxation (24 atoms, 45 k-points, 8 steps): 37 s on 4 vCPUs (AMD EPYC).", "r²SCAN relaxation (24 atoms, 192 k-points, 2 steps): 11 s on 16 vCPUs (AMD EPYC).", "r²SCAN single point with band energies, 2 runs (24 atoms, 45 k-points): 14 s (bands at 37 k-points) and 16 s (bands at 14 k-points) on 4 vCPUs.", "Together these used 8.6 vCPU-minutes."]}}